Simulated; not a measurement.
{"formula": "Y3NiPt2Sn3", "space_group": "P-62m", "property": "relaxed structure and formation energy", "method": {"name": "r²SCAN", "program": "our DFT code", "known_error": "On alloys and other crystals with few anions or none in our tests, it missed measured formation enthalpies by 0.05 eV per atom and volumes by 1.5% on average. Its competing phases and elements may have used any of our builds. Put on one zero, their energies agreed within 0.13 meV per atom in nine of ten, but about one magnetic run in fifty ended in another state."}, "notes": ["A learned potential took the relaxation's first steps, and DFT finished it. No distortion of lower symmetry was looked for, except any that an order of spins or orbitals brings, so the crystal may be unstable against one.", "The values with spin–orbit coupling rest on a further run, with no atom moved. All the others leave it out. In our tests on six compounds, our DFT code and VASP differed by 0.01 eV per atom on average in the coupling's effect on the formation energy.", "The hull is built from a list of measured and predicted phases of these elements, in the same method. Most of those were relaxed by a learned potential and then loosely by DFT, which in a few left the potential's cell as it was.", "In our tests the cohesive energies of 22 transition metals missed by 0.4 eV per atom on average, and a compound carries its elements' errors in proportion.", "The states at the Fermi level are averaged over about 0.1 eV.", "The formation energy is relative to hcp Y (ferromagnetic in r²SCAN, unlike the real metal; the moments lower that metal by about 40 meV per Y atom), ferromagnetic fcc Ni, fcc Pt and grey Sn.", "Our list of phases has no other structure of this formula, so none was compared.", "r²SCAN puts grey tin, the reference for Sn, about 0.1 eV per atom too far below white tin, the metal (against the real difference in Mehl et al., arXiv:2010.07168). So a metal's formation energy can be about 0.1 eV too high for each Sn atom, as our fit to measured intermetallics also finds, with a wide scatter. That changes its energy above the hull only where elemental Sn is a competing phase."], "values": {"formation_energy_eV_per_atom": -1.046, "energy_above_hull_meV_per_atom": 0, "cohesive_energy_eV_per_atom": 5.29, "band_gap_eV": 0.0, "states_at_fermi_level_per_eV_per_atom": 0.28, "unenhanced_sommerfeld_coefficient_mJ_per_K2_per_mol_of_atoms": 0.67, "density_g_per_cm3": 9.43, "volume_Å3_per_atom": 20.96, "magnetic_order": "none", "formation_energy_with_spin_orbit_eV_per_atom": -1.034, "band_gap_with_spin_orbit_eV": 0.0, "states_at_fermi_level_with_spin_orbit_per_eV_per_atom": 0.29, "dimensions_of_bonding": 3, "is_polar": false, "nearest_neighbours_Å": {"Ni–Sn": 2.69, "Pt–Sn": 2.86, "Y–Pt": 2.99}, "neighbours": {"Y": "4 Pt at 2.99 Å, 1 Ni at 3.02 Å and 6 Sn (2 at 3.25 and 4 at 3.29 Å)", "Ni": "6 Sn at 2.69 Å and 3 Y at 3.02 Å", "Pt": "3 Sn at 2.86 Å and 6 Y at 2.99 Å", "Sn": "2 Ni at 2.69 Å, 2 Pt at 2.86 Å, 2 Sn at 3.20 Å and 6 Y (2 at 3.25 and 4 at 3.29 Å)"}, "shortest_distances_of_other_pairs_Å": {"Y–Y": 3.92, "Ni–Ni": 3.92, "Pt–Pt": 3.92}, "lowest_mixture_of_other_formulas": [{"formula": "YPtSn", "space_group": "P-62m", "share_of_atoms": 0.667, "formation_energy_eV_per_atom": -1.183, "structure_is_by_analogy": true}, {"formula": "YNiSn", "space_group": "Pnma", "share_of_atoms": 0.333, "formation_energy_eV_per_atom": -0.708, "structure_is_from": "the Materials Project"}], "energy_above_that_mixture_meV_per_atom": -21}, "structure": {"cell": {"a": 7.459, "c": 3.916}, "sites": [["Y", "3f", 0.4054, 0, 0], ["Ni", "1a", 0, 0, 0], ["Pt", "2d", "1/3", "2/3", 0.5], ["Sn", "3g", 0.7525, 0, 0.5]], "relaxed_in": "r²SCAN", "before_relaxation": {"source": "a guess, made by putting other elements into another crystal's structure, and relaxing or resizing it with learned potentials", "space_group": "P-62m", "cell": {"a": 7.458, "c": 3.921}, "sites": [["Y", "3f", 0.4045, 0, 0], ["Ni", "1a", 0, 0, 0], ["Pt", "2d", "1/3", "2/3", 0.5], ["Sn", "3g", 0.751, 0, 0.5]]}}, "notes_on_the_results": {"notes": ["The relaxed crystal is itself among the listed phases, one built by analogy with a form of Y₃NiPt₂In₃.", "No lower state came from starting with parallel or opposed spins."]}, "run_times": {"relaxation_and_ground_state": ["The learned potential PET-OMat, first guess at the structure, which DFT may not use (9 atoms): 13 s on 4 vCPUs (AMD EPYC).", "Our DFT code, r²SCAN single point, 10 runs: from 10 s (9 atoms, 225 k-points, light settings) to 45 s (18 atoms, 5×5×5 k-mesh, spin-polarised, light settings) on 4 vCPUs (AMD EPYC), summing to 3.2 min.", "Our DFT code, r²SCAN single point, 2 runs (18 atoms, spin-polarised, light settings): 31 s (162 k-points) and 35 s (180 k-points) on 16 vCPUs (AMD EPYC).", "Our DFT code, r²SCAN relaxation (9 atoms, 250 k-points, 4 steps): 22 s on 4 vCPUs (AMD EPYC).", "Our DFT code, r²SCAN single point with band energies (9 atoms, 270 k-points, bands at 128 k-points): 10 s on 16 vCPUs (AMD EPYC).", "Our DFT code, r²SCAN single point with density of states (9 atoms, 128 k-points, 1,024-point k-mesh for the density of states): 23 s on 4 vCPUs (AMD EPYC).", "Our DFT code, r²SCAN+SOC single point with density of states (9 atoms, 128 k-points, 1,024-point k-mesh for the density of states): 25 s on 16 vCPUs (AMD EPYC).", "Together these used 44 vCPU-minutes."]}}